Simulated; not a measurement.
{"formula": "VO(PO4)", "space_group": "P4/n", "property": "point defect", "of": {"defect": "interstitial O"}, "method": {"name": "HSE06 supercell at one k-point, with the atoms held where r²SCAN+rVV10 left them after a search in PBEsol, and corrected for its size", "program": "VASP 6.6.1, with our DFT code for the band gap and the permittivities, and pydefect 0.10.1 for the correction", "known_error": "This sort of defect wasn't checked systematically, but donors' levels deeper than 0.1 eV were 0.3 eV from measured ones on average, and anion vacancies' 0.5 eV."}, "notes": ["Charges from +2 to −2 were calculated, in a supercell of 84 atoms whose images lie 9.7 Å apart. There, at one mean-value k-point, away from Γ, VASP relaxed 17 defect structures with PBEsol, and then, with r²SCAN+rVV10, the best at each charge that the defect held. A relaxation stops, often at its first step in the second functional, once it is predicted to gain under 4 meV more in the first or 8 meV in the second, and that gain is counted. One that runs out of steps may have up to 50 meV left. The size correction (after Kumagai and Oba) uses a static permittivity of 3.8 to 18.3 by axis.", "Each charge's spin was chosen at a k-point that splits degenerate levels, and in PBEsol unless another came close there, so a higher one may be the true one. Only its likeliest places were calculated, so a lower one may have been missed. Only the nearest neighbours are listed, so longer bonds may be left out.", "In such a compound of V, HSE06's gap may be too wide as well as too narrow, and the levels' depths err with it.", "The remaining notes are on the crystal's structure and ground state.", "The gap in r²SCAN+rVV10 is typically 20 to 30% too narrow, by our tests."], "caution": "Some of these results are doubtful; see the notes after them.", "values": {"host_band_gap_eV": 3.1, "stable_charges": null, "transition_levels": [{"charges": "+2/0", "above_valence_band_eV": 1.23, "below_conduction_band_eV": 1.87}, {"charges": "0/-1", "above_valence_band_eV": null, "below_conduction_band_eV": null}]}, "structure": {"origin_choice": 2, "cell": {"a": 6.16, "c": 4.156}, "sites": [["V", "2c", 0.25, 0.25, 0.1235], ["P", "2a", 0.25, 0.75, 0], ["O", "2c", 0.25, 0.25, 0.7458], ["O", "8g", 0.0486, 0.7272, 0.7845]], "relaxed_in": "r²SCAN+rVV10", "starting_structure": "a calculated one from the Materials Project"}, "ground_state": {"method": "r²SCAN+rVV10", "program": "our DFT code", "energy_above_hull_meV_per_atom": 21, "magnetic_order": "none"}, "notes_on_the_results": {"notes": ["VASP then ran HSE06 on five of the defect's structures and on the perfect cell, with the atoms held. Those are the states that were stable in r²SCAN or might become so, and the hybrid hasn't tested any other charge. The valence-band top is the perfect cell's highest level, moved by r²SCAN's step from its k-point to the true top, and the gap of 3.1 eV is HSE06's by our DFT code.", "The study in r²SCAN has these doubts. At a charge of −1, but for the move of the conduction-band bottom to HSE06's, electrons are bound hardly more deeply than in the perfect crystal, if at all, and may lie on the host. So that charge isn't counted. Whether a charge more negative than 0 is stable isn't known, since that turns on an energy that this method can't give. The hybrid ran only on its structures, so a level beside a charge of −1 isn't settled here either.", "As the Fermi level rises through the gap, the defect's charge seems to go from +2 to 0, then −1. (+2/0) lies 1.23 eV above the valence-band top and 1.87 eV below the conduction-band bottom. It takes more than one electron at once (negative U), and there the charge +1 lies 0.15 eV higher. (0/−1) isn't settled, and came out 2.38 eV above the valence-band top and 0.72 eV below the conduction-band bottom.", "Counting from the valence-band top, the study from r²SCAN+rVV10's energies, in the same gap, has (+2/0) at 1.37 eV; (0/−1) at 2.56 eV. Not all of that study's levels are settled.", "At a charge of −1, with one unpaired electron and 83% of the atoms' spin on one V, it has 1 O at 1.41 Å. At a charge of 0, it has 1 O at 1.44 Å. At a charge of +2, with two unpaired electrons and 94% of the atoms' spin on two O, it has 1 O at 1.23 Å, and one V atom has moved 0.9 Å away from it.", "At a charge of +2, HSE06 leaves a force of 2.7 eV/Å, net of any in the perfect cell, on an atom, so that state might gain up to some tenths of an eV by relaxing.", "Not every starting structure settled in the search for a distortion that traps a hole at a charge of −2, so a lower state at a charge of −1 may have been missed.", "The remaining notes are on the crystal's structure and ground state.", "The crystal lies 21 meV per atom above another structure of this formula, one from the Materials Project in space group P4/n too but with its atoms arranged differently."]}, "run_times": {"this_property": ["Our DFT code, r²SCAN single point, 2 runs (14 atoms): 7 s (54 k-points) and 11 s (216 k-points) on 4 vCPUs (AMD EPYC).", "Our DFT code, r²SCAN single point with band energies, 3 runs (14 atoms): from 6 s (54 k-points, bands at 6 k-points) to 12 s (54 k-points, bands at 67 k-points) on 4 vCPUs (AMD EPYC), summing to 28 s.", "Our DFT code, HSE06 single point with band energies (14 atoms, 54 k-points, bands at 1 k-point): 34 s on 16 vCPUs (AMD EPYC).", "Our DFT code, r²SCAN DFPT Γ-point phonons, permittivity and Born charges with their ground state (14 atoms, 90 k-points, further k-points of its own for the field's response): 34 s on 16 vCPUs (AMD EPYC).", "pydefect, finite-size charge corrections, 28 runs: 2 to 5 s each on 4 vCPUs, summing to 79 s.", "Its runs, timed or not, include those on the perfect crystal, and the semilocal search for the defect's structures."]}}